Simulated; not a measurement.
{"formula": "LiNi4Al3", "space_group": "P4/mmm", "property": "Bader charges", "method": {"name": "r²SCAN, with Bader's analysis of the density", "program": "our DFT code", "known_error": "In our tests on over 100 crystals, our DFT code's and VASP's mean charges of an element differed by 0.01 e in the median, and by about 0.3 e at most, in perchlorates, where our DFT code's match a calculation with all the electrons."}, "notes": ["Sites are numbered by element in the order of the structure's list, and are given only where an element's atoms differ by 0.05 e or more.", "A Bader charge is not an oxidation state: in a salt it's usually smaller, and in an alloy it also counts how the atoms share the space.", "Our own script averages the atoms' charges, and gives any maximum of the density on a bond between two like atoms of a non-metal or metalloid to those atoms.", "Electrons between the atoms, as in an electride, count as an atom's unless the density has a maximum there."], "values": {"mean_charges_e": {"Li": 0.83, "Ni": -1.63, "Al": 1.89}, "charges_of_unlike_sites_e": {"Ni1": -1.42, "Ni2": -1.83}, "mean_basin_volumes_Å3": {"Li": 2.9, "Ni": 18.0, "Al": 5.7}}, "structure": {"cell": {"a": 2.842, "c": 11.395}, "sites": [["Li", "1a", 0, 0, 0], ["Ni", "2h", 0.5, 0.5, 0.1244], ["Ni", "2h", 0.5, 0.5, 0.3738], ["Al", "1b", 0, 0, 0.5], ["Al", "2g", 0, 0, 0.2446]], "relaxed_in": "r²SCAN", "starting_structure": "a calculated one from the Alexandria database"}, "ground_state": {"method": "r²SCAN", "program": "our DFT code", "energy_above_hull_meV_per_atom": 39, "magnetic_order": "none"}, "run_times": {"this_property": ["Our DFT code, r²SCAN single point with Bader charges (8 atoms, 864 k-points): 44 s on 4 vCPUs (Intel Xeon)."]}}